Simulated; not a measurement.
{"formula": "La10Bi8O27", "space_group": "P1", "property": "spin–orbit splittings at the band edges", "method": {"name": "r²SCAN with spin–orbit coupling", "program": "dft", "known_error": "In our tests on 11 semiconductors with no atom heavier than tellurium, r²SCAN's split-off energies were typically 5% under the measured ones (in Carrier and Wei, arXiv:cond-mat/0403409), while its gaps are usually too narrow, and its spin splittings have had only one test against measurement (Sakano et al., arXiv:1205.3005)."}, "notes": ["The bands, and so the gap, were made self-consistent with spin–orbit coupling, with no atom moved.", "The ground state's gap with the coupling is from another run, whose band edges were sought in another way.", "Coordinates of k are in the reciprocal axes of the conventional cell.", "The remaining notes are on the crystal's structure and ground state.", "The gap in r²SCAN is typically 20 to 30% too narrow, by our tests.", "With spin–orbit coupling a gap in r²SCAN is usually too narrow, so it needn't be nearer the real one than the gap without."], "caution": "The crystal's structure or ground state is in some doubt; see the notes after the results.", "values": {"r²SCAN_gap_without_the_coupling_eV": 1.64, "r²SCAN_gap_with_the_coupling_eV": 1.5, "valence_top_at": "near k = (0.04, 0, −0.38)", "conduction_bottom_at": "near k = (0.06, 0.24, −0.23)", "valence_spin_splitting_meV": 23, "valence_spin_splitting_coefficient_α_eV_Å": 0.35, "conduction_spin_splitting_meV": 96, "conduction_spin_splitting_coefficient_α_eV_Å": 0.9}, "structure": {"cell": {"a": 8.222, "b": 10.399, "c": 10.429, "alpha": 70.92, "beta": 78.59, "gamma": 78.57}, "sites": [["La", "1a", 0, 0, 0], ["La", "1a", 0.0014, 0.6818, 0.3094], ["La", "1a", 0.1707, 0.6763, 0.6381], ["La", "1a", 0.1753, 0.3406, 0.9488], ["La", "1a", 0.3389, 0.6752, 0.9698], ["La", "1a", 0.497, 0.7013, 0.3037], ["La", "1a", 0.5022, 0.0086, 0.9674], ["La", "1a", 0.6756, 0.6463, 0.6429], ["La", "1a", 0.6785, 0.3342, 0.9497], ["La", "1a", 0.8353, 0.6769, 0.9687], ["Bi", "1a", 0.0075, 0.3419, 0.6424], ["Bi", "1a", 0.1725, 0.0029, 0.3022], ["Bi", "1a", 0.3326, 0.3637, 0.2845], ["Bi", "1a", 0.3371, 0.9797, 0.6652], ["Bi", "1a", 0.4979, 0.3438, 0.6406], ["Bi", "1a", 0.6719, 0.0012, 0.3021], ["Bi", "1a", 0.8397, 0.3643, 0.2864], ["Bi", "1a", 0.8373, 0.9808, 0.6658], ["O", "1a", 0.0431, 0.7497, 0.075], ["O", "1a", 0.0712, 0.3894, 0.3207], ["O", "1a", 0.1142, 0.9199, 0.6191], ["O", "1a", 0.1307, 0.5862, 0.8797], ["O", "1a", 0.2032, 0.7845, 0.38], ["O", "1a", 0.2105, 0.0909, 0.081], ["O", "1a", 0.2249, 0.3947, 0.698], ["O", "1a", 0.2651, 0.9378, 0.8766], ["O", "1a", 0.3168, 0.5698, 0.2473], ["O", "1a", 0.3748, 0.3883, 0.0794], ["O", "1a", 0.41, 0.7677, 0.7074], ["O", "1a", 0.4487, 0.9499, 0.2537], ["O", "1a", 0.4641, 0.5655, 0.5521], ["O", "1a", 0.4678, 0.2662, 0.8583], ["O", "1a", 0.5419, 0.7694, 0.0549], ["O", "1a", 0.5602, 0.0284, 0.7241], ["O", "1a", 0.6341, 0.57, 0.893], ["O", "1a", 0.6997, 0.0894, 0.085], ["O", "1a", 0.7083, 0.7828, 0.3913], ["O", "1a", 0.7279, 0.3929, 0.6945], ["O", "1a", 0.7726, 0.5709, 0.2477], ["O", "1a", 0.8247, 0.9386, 0.8773], ["O", "1a", 0.8486, 0.7691, 0.7063], ["O", "1a", 0.8874, 0.385, 0.0819], ["O", "1a", 0.9471, 0.9462, 0.2503], ["O", "1a", 0.9696, 0.2532, 0.8624], ["O", "1a", 0.9745, 0.5599, 0.5581]], "relaxed_in": "r²SCAN", "starting_structure": "a calculated one from the Materials Project"}, "ground_state": {"method": "r²SCAN", "program": "dft", "energy_above_hull_meV_per_atom": 3, "magnetic_order": "none"}, "notes_on_the_results": {"notes": ["Without the coupling, neither edge is a threefold level that lies clear of the other bands, so no split-off energy is given.", "Spins at the valence edge: the band's two branches lie 23 meV apart. The edge lies 0.082 Å⁻¹ from the zone-boundary point k = (0, 0, 0.5), where time reversal makes them meet, and 5.6 meV higher than the band there. Near that point they part by 2αk, with a linear coefficient α of 0.35 eV Å roughly along [1 0 0] and next to nothing across it. The edge's offset is partly in a direction with less splitting, and parts the levels only as 0.034 Å⁻¹ would at the largest α. The spins keep mostly to one axis, along [1 −2 −2]. Their component along it makes up 100% of their squared length, with each direction of k weighted by its splitting squared. Rashba's pattern makes up 50% of the spins' squared length, with the same weights.", "Spins at the conduction edge: the band's two branches lie 96 meV apart. The edge lies 0.190 Å⁻¹ from the zone-boundary point k = (0, 0, 0.5), where time reversal makes them meet, and 25 meV lower than the band there. Near that point they part by 2αk, with a linear coefficient α of 0.90 eV Å roughly along [1 0 0] and next to nothing across it. The edge's offset is partly in a direction with less splitting, and parts the levels only as 0.058 Å⁻¹ would at the largest α. The spins keep mostly to one axis, roughly along [1 0 −3]. Their component along it makes up 99% of their squared length, with each direction of k weighted by its splitting squared. Rashba's pattern makes up 51% of the spins' squared length, with the same weights.", "The remaining notes are on the crystal's structure and ground state.", "The ground state's band edges weren't searched for again with spin–orbit coupling, so its gap with that may be too wide."]}, "run_times": {"this_property": ["r²SCAN+SOC single point with band energies (45 atoms, 12 k-points, with a search for the band edges over many further k-points): 8.9 min on 16 vCPUs (AMD EPYC)."]}}